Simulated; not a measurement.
{"subject": "Diffusion of one Pb adatom on Pt(100)", "series": ["Adatoms on Pt(100), in which the adatom changes", "Pb adatoms on metals' fcc (100) faces, in which the substrate's metal changes"], "substrate": "The cell has Pt₈₀ and one adatom, in 11.10 × 11.10 Å at 90°, and is 23.4 Å high. It was cut from the fcc crystal (a = 3.926 Å in r²SCAN+rVV10), with close-packed rows along x, and its lowest 32 atoms are held. The clean slab was relaxed in each semilocal method, also from one random shake, which found nothing lower by over 0.02 eV. No other reconstruction was tried, whatever the real face does.", "method": {"r²SCAN+rVV10": "Plane-wave PAW in the DFT code, with a cutoff of 570 eV (the middle of a smooth one), 3 × 3 k-points centred on Γ, Gaussian smearing of 0.15 eV extrapolated to zero, and a dipole correction. Sites and saddles were run without spin, unless a test of each found a lower magnetic state. Each site and saddle is converged to 0.03 eV/Å on DFT's own forces, and each saddle's DFT curvature along its path is negative or nearly zero, unless a doubt says otherwise. Forces had an SCF tolerance of 1e-6 eV an atom, which is looser than the default. Each energy had the default, and the program's search for lower electronic states.", "PBEsol": "Converged in the same way at its own lattice constant (-0.2%), with a cutoff of 420 eV. Its points began at r²SCAN+rVV10's, and it had no search of its own for other sites or paths.", "RPBE": "Converged in the same way at its own lattice constant (+1.7%), with a cutoff of 420 eV. Its points began at r²SCAN+rVV10's, and it had no search of its own for other sites or paths.", "search": "The learned potential PET-MAD-S v1.6.0, corrected to this case's 15 r²SCAN+rVV10 points, proposed the structures. From 5 unlike places it found 1 site and traced 1 path between sites, and 2 exchanges with one surface atom, of which DFT followed the lowest if it came within about 0.6 eV of the hops. Every energy here is DFT's, but which sites a saddle joins, and the stability of each point in other directions, rest on that corrected potential.", "left_out": "The energies have no zero-point or thermal part, and no spin–orbit coupling. The cell is neutral, and the surface has no defects but those named."}, "known_errors": ["Against 87 measured barriers on flat faces, mostly of metals, r²SCAN+rVV10's median error is 26% (0.08 eV), more often too high than too low, which misses our mark of 20%. Between cases that share an adatom or a substrate and differ by over 0.1 eV, it has the right order in 169 of 186 pairs, with a mean error of 47% of the mean difference. The measurements have errors too, and those of different laboratories sometimes differ severalfold. On the 67 that all three have, the median errors are 25% in r²SCAN+rVV10, 26% in PBEsol and 19% in RPBE.", "Against 26 measured adsorption energies of metal atoms, nearly all on metals, r²SCAN+rVV10's median error is 26% (0.53 eV; always guessing the measured median gives 15%), and it binds too strongly in 21. That misses our mark of 10%.", "A harder search from other starts, begun on another potential, was made for 24 random cases of this sort. It changed none of 31 barriers by over 0.03 eV, and 2 more had a value in only one of the searches. Rearranged structures are only met by chance, and it met one over 0.1 eV below the usual search's lowest in 1 of those cases. In one its lowest site was 1.6 eV (20%) higher.", "In 15 random cases on flat metals, two more layers with a finer k-mesh and more vacuum changed barriers by a mean of 0.01 eV (2% of their mean size) and at most 0.03 eV, and adsorption energies by a mean of 0.04 eV (1% or less of their mean size) and at most 0.14 eV. In 1 case the larger cell gave no barrier. In one more the two cells' lowest sites were unlike structures, 2.8 eV apart.", "In 11 random cases on flat metals, a wider cell changed barriers by a mean of 0.01 eV (3% of their mean size) and at most 0.07 eV, and adsorption energies by a mean of 0.04 eV (1% of their mean size) and at most 0.11 eV. In one more the two cells' lowest sites were unlike structures, 1.1 eV apart."], "meanings": "An adsorption energy is from the clean slab and the free atom, and is negative where the atom binds. A barrier for hopping is the highest saddle on the lowest route that was found from the adatom's lowest site to a copy of it, less that site's energy. A structure counts as rearranged, and not as a site, if an atom of the slab has left its place, or if the adatom lies over 2 Å below where it would touch the slab from above (by covalent radii).", "energies_eV": {"barrier for hopping, in the easiest direction": {"r²SCAN+rVV10": 0.635, "PBEsol": 0.653, "RPBE": 0.532}, "adsorption energy": {"r²SCAN+rVV10": -5.651, "PBEsol": -5.686, "RPBE": -4.661}}, "not_found": ["The barrier for exchange with a surface atom isn't given in r²SCAN+rVV10, PBEsol and RPBE, as r²SCAN+rVV10's lowest route ends halfway, with the two atoms sharing one place, and the rest of the way may be far higher. That route's top lies 0.96, 1.05 and 0.83 eV above the site.", "The energy after an exchange from the adatom's lowest site isn't given in r²SCAN+rVV10, as that exchange was followed only halfway."], "agreement_between_methods": ["The barrier for hopping spans 0.121 eV among these 3 methods, or 20% of their mean size.", "The adsorption energy spans 1.025 eV among these 3 methods, or 19% of their mean size.", "They agree on the sign of each energy that more than one of them gives."], "rates_per_second": {"about": "At 25, 100, 250 and 400 °C, for crossing one copy of that saddle from the site that its barrier counts from, by transition-state theory with no tunnelling or recrossing. Every method takes r²SCAN+rVV10's prefactors, which treat the adatom alone, on a held slab, as a quantum harmonic oscillator. The prefactors haven't been checked against measurements, and an error of 0.1 eV in a barrier changes a rate 49-fold at 25 °C and 5.6-fold at 400 °C.", "hopping, in the easiest direction": {"prefactor": "1.5e12, 1.5e12, 1.5e12, 1.5e12 (from vibrations of 1.9, 1.9 and 3.2 THz at the site, and 2.0 and 3.8 THz across the saddle)", "r²SCAN+rVV10": "2.8e1, 4.0e3, 1.1e6, 2.6e7", "PBEsol": "1.4e1, 2.3e3, 7.6e5, 1.9e7", "RPBE": "1.5e3, 9.7e4, 1.1e7, 1.6e8", "fastest_over_slowest": "1.1e2, 43, 15, 8.1"}}, "routes_in_r²SCAN+rVV10": {"barrier for hopping, in the easiest direction": "Routes of this height span the whole plane. On the corrected potential one of them has 1 move, of 2.8 Å, and advances by (0.0, 2.8) Å."}, "sites_and_saddles_in_r²SCAN+rVV10": {"lowest site": {"place": "a fourfold hollow", "nearest_neighbours_A": "4 Pt at 2.79", "height_over_the_clean_slab's_outermost_atom_A": 2.01, "most_displaced_atom_of_the_slab": "Pt, by 0.08 Å", "adatom's_Bader_charge_e": 0.72, "adatom's_Hirshfeld_moment_muB": 0.0, "change_in_the_work_function_eV": -0.49, "atoms_around_the_adatom_A": "Pb 0.00 0.00 0.00; Pt -1.42 1.42 -1.94; Pt 1.42 1.42 -1.94; Pt -1.42 -1.42 -1.94; Pt 1.42 -1.42 -1.94; Pt 0.00 0.00 -3.89"}, "saddle of the hop": {"energy_over_the_lowest_site_eV": 0.635, "place": "a bridge", "nearest_neighbours_A": "2 Pt at 2.65", "height_over_the_clean_slab's_outermost_atom_A": 2.26, "most_displaced_atom_of_the_slab": "Pt, by 0.08 Å", "adatom's_Bader_charge_e": 0.78, "adatom's_Hirshfeld_moment_muB": 0.0, "change_in_the_work_function_eV": -0.68, "adatom's_rough_share_of_the_motion_along_the_path": 0.96, "atoms_around_the_adatom_A": "Pb 0.00 0.00 0.00; Pt -1.45 0.00 -2.21; Pt 1.45 0.00 -2.21; Pt -1.39 -2.77 -2.23; Pt 1.39 -2.77 -2.23; Pt -1.39 2.77 -2.24; Pt 1.39 2.77 -2.24"}, "saddle of the exchange, whose barrier isn't given": {"energy_over_the_lowest_site_eV": 0.96, "nearest_neighbours_A": "1 Pt at 2.68, 2 Pt at 2.69, 1 Pt at 2.92", "height_over_the_clean_slab's_outermost_atom_A": 1.62, "most_displaced_atom_of_the_slab": "Pt, by 1.54 Å, with its neighbours 2 Pt at 2.52, 1 Pb at 2.68, 1 Pt at 2.86, 1 Pt at 2.89 Å", "adatom's_Bader_charge_e": 0.69, "adatom's_Hirshfeld_moment_muB": 0.0, "change_in_the_work_function_eV": -0.39, "adatom's_rough_share_of_the_motion_along_the_path": 0.24, "atoms_around_the_adatom_A": "Pb 0.00 0.00 0.00; Pt -1.84 -1.84 -0.63; Pt -1.11 1.88 -1.58; Pt 1.88 -1.11 -1.58; Pt 1.75 1.75 -1.55; Pt 0.31 0.31 -3.40; Pt -2.38 0.34 -3.44; Pt 0.34 -2.38 -3.44"}, "halfway structure of the exchange": {"energy_over_the_lowest_site_eV": 0.76, "nearest_neighbours_A": "1 Pt at 2.65, 2 Pt at 2.69", "height_over_the_clean_slab's_outermost_atom_A": 1.28, "most_displaced_atom_of_the_slab": "Pt, by 2.32 Å, with its neighbours 2 Pt at 2.54, 1 Pb at 2.65, 1 Pt at 2.66 Å", "adatom's_Bader_charge_e": 0.8, "adatom's_Hirshfeld_moment_muB": 0.0, "change_in_the_work_function_eV": -0.42, "atoms_around_the_adatom_A": "Pb 0.00 0.00 0.00; Pt -1.87 -1.87 0.22; Pt 2.29 -0.64 -1.26; Pt -0.64 2.29 -1.26; Pt 0.74 0.74 -3.09; Pt 2.18 2.18 -1.27; Pt 0.73 -1.96 -3.09; Pt -1.96 0.73 -3.09; Pt -0.57 -3.49 -1.25; Pt -3.49 -0.57 -1.25; Pt -1.97 -1.97 -3.11"}}, "clean_surface": {"work_function_eV": {"r²SCAN+rVV10": 5.83, "PBEsol": 5.8, "RPBE": 5.51}, "top_layer's_d_band_centre_from_the_Fermi_level_eV": {"r²SCAN+rVV10": {"Pt": -2.22}}}, "free_atom": {"moment_muB": {"r²SCAN+rVV10": 2.0, "PBEsol": 2.0, "RPBE": 2.0}, "has_fractional_occupations_in": ["PBEsol"]}, "run_times": ["r²SCAN+rVV10 relaxation of a bulk metal in the DFT code (1 atoms): 10 s on 8 vCPUs (AMD EPYC).", "r²SCAN+rVV10 relaxation of a clean slab (80 atoms): 942 s on 16 vCPUs (AMD EPYC).", "search for sites and paths on the learned potential PET-MAD-S v1.6.0 (81 atoms): 369 s on 8 vCPUs (AMD EPYC).", "r²SCAN+rVV10 single points that steer the search in the DFT code, 2 runs (81 atoms): 18 to 20 s each on one H100.", "search for sites and paths on the learned potential PET-MAD-S v1.6.0, corrected to the DFT points so far, 2 runs (81 atoms): 300 to 471 s each on 8 vCPUs (AMD EPYC).", "r²SCAN+rVV10 points that settle a minimum, and its search for lower states, in the DFT code, 2 runs (81 atoms): 63 to 64 s each on one H100.", "r²SCAN+rVV10 points that settle a saddle, and its search for lower states, in the DFT code, 2 runs (81 atoms): 63 to 78 s each on one H100.", "r²SCAN+rVV10 single point of a clean slab, with the search for lower states, in the DFT code (80 atoms): 872 s on 16 vCPUs (AMD EPYC).", "r²SCAN+rVV10 states of a free atom in the DFT code (1 atoms): 298 s on 8 vCPUs (AMD EPYC).", "r²SCAN+rVV10 single points for the adatom's vibrations in the DFT code, 2 runs (81 atoms): 28 to 29 s each on one H100.", "PBEsol relaxation of a bulk metal in the DFT code (1 atoms): 7 s on 8 vCPUs (AMD EPYC).", "PBEsol relaxation of a clean slab, 2 runs (80 atoms): 21 to 359 s each on 16 vCPUs (AMD EPYC).", "PBEsol single point of a clean slab, with the search for lower states, in the DFT code (80 atoms): 288 s on 16 vCPUs (AMD EPYC).", "PBEsol states of a free atom in the DFT code (1 atoms): 67 s on 8 vCPUs (AMD EPYC).", "PBEsol points that settle a minimum, and its search for lower states, in the DFT code (81 atoms): 39 s on one H100.", "PBEsol points that settle a saddle, and its search for lower states, in the DFT code, 2 runs (81 atoms): 32 to 43 s each on one H100.", "RPBE relaxation of a bulk metal in the DFT code (1 atoms): 8 s on 8 vCPUs (AMD EPYC).", "RPBE relaxation of a clean slab, 2 runs (80 atoms): 20 to 306 s each on 16 vCPUs (AMD EPYC).", "RPBE single point of a clean slab, with the search for lower states, in the DFT code (80 atoms): 298 s on 16 vCPUs (AMD EPYC).", "RPBE states of a free atom in the DFT code (1 atoms): 34 s on 8 vCPUs (AMD EPYC).", "RPBE points that settle a minimum, and its search for lower states, in the DFT code (81 atoms): 31 s on one H100.", "RPBE points that settle a saddle, and its search for lower states, in the DFT code, 2 runs (81 atoms): 33 to 38 s each on one H100."]}